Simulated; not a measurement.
{"formula": "Sc3Zr2S8", "space_group": "C2/m", "property": "Bader charges", "method": {"name": "r²SCAN, with Bader's analysis of the density", "program": "our DFT code", "known_error": "In our tests on over 100 crystals, our DFT code's and VASP's mean charges of an element differed by 0.01 e in the median, and by about 0.3 e at most, in perchlorates, where our DFT code's match a calculation with all the electrons."}, "notes": ["Sites are numbered by element in the order of the structure's list, and are given only where an element's atoms differ by 0.05 e or more.", "A Bader charge is not an oxidation state: in a salt it's usually smaller, and in an alloy it also counts how the atoms share the space.", "Our own script averages the atoms' charges, and gives any maximum of the density on a bond between two like atoms of a non-metal or metalloid to those atoms.", "Electrons between the atoms, as in an electride, count as an atom's unless the density has a maximum there."], "structure": {"cell": {"a": 12.046, "b": 7.419, "c": 6.315, "beta": 91.31}, "sites": [["Sc", "2a", 0, 0, 0], ["Sc", "4h", 0, 0.2514, 0.5], ["Zr", "4i", 0.2692, 0, 0.006], ["S", "4i", 0.12, 0, 0.6763], ["S", "4i", 0.3868, 0, 0.3314], ["S", "8j", 0.1323, 0.236, 0.169]], "relaxed_in": "r²SCAN", "starting_structure": "a calculated one from the Alexandria database"}, "values": {"mean_charges_e": {"Sc": 1.85, "Zr": 2.13, "S": -1.23}, "charges_of_unlike_sites_e": {"Sc1": 1.8, "Sc2": 1.88, "S1": -1.26, "S2": -1.16, "S3": -1.25}, "mean_basin_volumes_Å3": {"Sc": 10.1, "Zr": 13.1, "S": 28.2}}, "ground_state": {"method": "r²SCAN", "program": "our DFT code", "energy_above_hull_meV_per_atom": 79, "magnetic_order": "none"}, "run_times": {"this_property": ["Our DFT code, r²SCAN single point with Bader charges (13 atoms, 320 k-points): 15 s on 16 vCPUs (AMD EPYC)."]}}